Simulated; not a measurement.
{"formula": "C16H20O", "space_group": "P2_1", "property": "Bader charges", "method": {"name": "r²SCAN+rVV10, with Bader's analysis of the density", "program": "our DFT code", "known_error": "In our tests on over 100 crystals, our DFT code's and VASP's mean charges of an element differed by 0.01 e in the median, and by about 0.3 e at most, in perchlorates, where our DFT code's match a calculation with all the electrons."}, "notes": ["Sites are numbered by element in the order of the structure's list, and are given only where an element's atoms differ by 0.05 e or more.", "A Bader charge is not an oxidation state: in a salt it's usually smaller, and in an alloy it also counts how the atoms share the space.", "Our own script averages the atoms' charges, and gives any maximum of the density on a bond between two like atoms of a non-metal or metalloid to those atoms.", "The remaining notes are on the crystal's structure and ground state.", "In a crystal of molecules, the gap in r²SCAN+rVV10 was typically 35 to 45% narrower than by G₀W₀ in our tests."], "structure": {"cell": {"a": 11.522, "b": 4.582, "c": 11.968, "beta": 93}, "sites": [["C", "2a", -0.0034, 0, 0.1609], ["C", "2a", 0.0032, 0.8771, 0.2796], ["C", "2a", 0.1061, 0.9286, 0.1], ["C", "2a", 0.1123, 0.9832, 0.3473], ["C", "2a", 0.1159, 0.8461, 0.4621], ["C", "2a", 0.1986, 0.6754, 0.5024], ["C", "2a", 0.2142, 0.0403, 0.1659], ["C", "2a", 0.222, 0.9226, 0.2853], ["C", "2a", 0.2824, 0.5074, 0.5421], ["C", "2a", 0.3179, 0.4948, 0.8043], ["C", "2a", 0.3272, 0.3409, 0.9043], ["C", "2a", 0.3849, 0.6188, 0.6144], ["C", "2a", 0.3975, 0.4486, 0.7223], ["C", "2a", 0.4156, 0.1368, 0.9229], ["C", "2a", 0.4859, 0.2445, 0.7413], ["C", "2a", 0.4947, 0.0889, 0.8412], ["H", "2a", 0.0062, 0.6378, 0.2756], ["H", "2a", 0.0144, 0.7379, 0.836], ["H", "2a", 0.041, 0.8869, 0.5119], ["H", "2a", 0.0747, 0.4331, 0.6766], ["H", "2a", 0.0804, 0.4139, 0.8852], ["H", "2a", 0.1009, 0.0208, 0.0155], ["H", "2a", 0.1042, 0.221, 0.3581], ["H", "2a", 0.1125, 0.6909, 0.09], ["H", "2a", 0.2115, 0.2798, 0.1683], ["H", "2a", 0.2358, 0.6855, 0.2831], ["H", "2a", 0.25, 0.6571, 0.7904], ["H", "2a", 0.2665, 0.383, 0.9688], ["H", "2a", 0.2796, 0.2734, 0.5257], ["H", "2a", 0.2928, 0.9802, 0.124], ["H", "2a", 0.2975, 0.0149, 0.3319], ["H", "2a", 0.3692, 0.8482, 0.6344], ["H", "2a", 0.4238, 0.016, 1.0007], ["H", "2a", 0.4367, 0.4289, 0.1451], ["H", "2a", 0.4516, 0.7075, 0.3217], ["H", "2a", 0.4972, 0.7795, 0.5128], ["O", "2a", 0.4903, 0.5981, 0.5568]], "relaxed_in": "r²SCAN+rVV10", "starting_structure": "a measured one from the Crystallography Open Database"}, "values": {"mean_charges_e": {"C": 0.01, "H": 0.05, "O": -1.19}, "charges_of_unlike_sites_e": {"C1": 0.02, "C2": 0.01, "C3": 0.02, "C4": 0.06, "C5": 0.15, "C6": -0.61, "C7": 0.02, "C8": 0.02, "C9": 0.16, "C10": -0.04, "C11": -0.04, "C12": 0.54, "C13": -0.03, "C14": -0.04, "C15": -0.05, "C16": -0.04, "H1": -0.01, "H2": -0.02, "H3": 0.07, "H4": 0.01, "H5": 0.0, "H6": -0.01, "H7": 0.0, "H8": -0.02, "H9": -0.02, "H10": -0.01, "H11": 0.05, "H12": 0.04, "H13": 0.08, "H14": 0.0, "H15": 0.02, "H16": 0.05, "H17": 0.05, "H18": 0.05, "H19": 0.07, "H20": 0.64}, "mean_basin_volumes_Å3": {"C": 9.9, "H": 6.6, "O": 15.5}}, "ground_state": {"method": "r²SCAN+rVV10", "program": "our DFT code", "energy_above_hull_meV_per_atom": 156, "magnetic_order": "none"}, "notes_on_the_results": {"notes": ["The basins leave out 3% of the cell, where the density is under 0.001 electrons per bohr³.", "The remaining notes are on the crystal's structure and ground state.", "Its volume ends 6% smaller than in the measured structure from which it began. The calculation leaves out thermal and zero-point expansion."]}, "run_times": {"this_property": ["Our DFT code, r²SCAN+rVV10 single point with Bader charges (74 atoms, 72 k-points): 45 s on 16 vCPUs (AMD EPYC)."]}}